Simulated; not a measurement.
{"formula": "Zn2In2S5", "space_group": "R3m", "property": "an insulator's quasiparticle gap, as photoemission measures it", "method": {"name": "G₀W₀, starting from the crystal as relaxed in r²SCAN+rVV10", "program": "dft", "settings": {"start": "PBE"}, "as_run": ["G₀W₀ from PBE, by the DFT code, on the structure that r²SCAN+rVV10 relaxed in the DFT code, with the screening's full dependence on frequency and without spin–orbit coupling or phonons."], "by_quantity": ["band gap, least direct gap: G₀W₀ from PBE"], "in_general": "One step of many-body perturbation theory corrects a starting functional's band edges for screened exchange and correlation. Excitons, phonons and spin–orbit coupling, which usually lower absorption edges, are left out. Started from r²SCAN it averaged 0.1 eV above 24 simple solids' measured gaps, and started from HSE06 0.3, scattering by 0.2. From r²SCAN, shallow filled d levels left gaps too narrow, by 1.4 eV in CuCl and 0.5 in ZnO, probably partly because our basis is incomplete. The DFT code calculates the quasiparticle levels. Our own scripts extrapolate them in plane waves and k-points, interpolate the corrections onto the crystal's denser bands, and for heavy atoms may estimate spin–orbit coupling from its effect in r²SCAN.", "caveats": ["One step of GW depends on its start. From PBE it usually leaves gaps too narrow, most with shallow filled d levels, or where it more than doubles PBE's gap."]}, "notes": ["G₀W₀ from PBE, by the DFT code, on the structure that r²SCAN+rVV10 relaxed in the DFT code, with the screening's full dependence on frequency and without spin–orbit coupling or phonons."], "caution": "Some of these results are doubtful; see the notes after them.", "structure": {"cell": {"a": 3.864, "c": 45.492}, "sites": [["Zn", "3a", 0, 0, 0], ["Zn", "3a", 0, 0, 0.1691], ["In", "3a", 0, 0, 0.407], ["In", "3a", 0, 0, 0.585], ["S", "3a", 0, 0, 0.0961], ["S", "3a", 0, 0, 0.2233], ["S", "3a", 0, 0, 0.3522], ["S", "3a", 0, 0, 0.4886], ["S", "3a", 0, 0, 0.951]], "relaxed_in": "r²SCAN+rVV10", "starting_structure": "a calculated one from the Materials Project"}, "values": {"band_gap_by_G₀W₀_from_PBE_in_eV": 0.74, "least_direct_gap_by_G₀W₀_from_PBE_in_eV": 0.74, "excess_of_the_least_direct_gap_over_the_band_gap_by_G₀W₀_from_PBE_in_eV": 0}, "notes_on_the_results": {"notes": ["Band gap by G₀W₀: 0.74 eV, direct, at Γ.", "In PBE, G₀W₀'s two edge states lie 0.12 eV apart. With bare exact exchange in place of PBE's exchange and correlation they would lie 7.0 eV apart, so screening takes back 6.2 eV. The quasiparticles' weights Z are 0.58 at the top and 0.61 at the bottom.", "Convergence: 128 k-points, with the screening and the empty bands cut off at 100 eV, give an unconverged 0.76 eV. Extrapolating the mesh, from 64 and 128 points, changes that by −0.01 eV. Extrapolating the basis, by runs with harder PAW files and cutoffs of up to 260 eV on a coarser mesh, and by a remainder that is fitted to higher cutoffs in small cells, changes it by −0.01 eV. The numerical error is about ±0.06 eV, mostly from the basis.", "So narrow a gap in PBE screens too strongly, and one step of GW from it is unreliable. Spin–orbit coupling changes r²SCAN's gap by under 0.02 eV."], "on_the_method": {"caveats": ["So narrow a gap in PBE screens too strongly, and one step of GW from it is unreliable.", "The numerical error is about ±0.06 eV, mostly from the basis."], "uncertainty_of_the_calculation": {"band gap": "0.06 eV"}}}, "run_times": {"this_calculation": ["G₀W₀@PBE quasiparticle energies with their ground state, 5 runs (9 atoms): from 10 s (4 k-points, 485 bands, 100 eV screening cutoff) to 3.9 min (4 k-points, 1,923 bands, 260 eV screening cutoff) on 4 vCPUs (AMD EPYC), summing to 7.0 min.", "G₀W₀@PBE quasiparticle energies with their ground state, 2 runs (9 atoms, 485 bands, 100 eV screening cutoff): 4.7 min (64 k-points) and 19 min (128 k-points) on 16 vCPUs (AMD EPYC).", "r²SCAN+rVV10 single point with band energies (9 atoms, 128 k-points, bands at 16 k-points): 6 s on 4 vCPUs (AMD EPYC).", "r²SCAN single point, 2 runs (9 atoms): 4 s (64 k-points) and 8 s (200 k-points) on 4 vCPUs (AMD EPYC).", "r²SCAN single point with band energies, 3 runs (9 atoms, 128 k-points): from 6 s (bands at 1 k-point) to 14 s (bands at 88 k-points) on 4 vCPUs (AMD EPYC), summing to 27 s.", "r²SCAN+SOC single point with band energies (9 atoms, 100 k-points, with a search for the band edges over many further k-points): 58 s on 16 vCPUs (Intel Xeon).", "Together these used 7.1 vCPU-hours."]}}